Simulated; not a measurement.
{"formula": "YHfIn", "space_group": "P4/nmm", "property": "altermagnetism and spin splitting", "method": {"name": "r²SCAN", "program": "dft", "known_error": "Its classing of a given order agreed with a second analysis for all 137 antiferromagnets in our tests, so it is as sure as the calculated order and structure."}, "notes": ["The values leave out spin–orbit coupling."], "caution": "The crystal's structure or ground state is in some doubt; see the notes after the results.", "structure": {"origin_choice": 2, "cell": {"a": 4.375, "c": 8.239}, "sites": [["Y", "2c", 0.25, 0.25, 0.3389], ["Hf", "2a", 0.75, 0.25, 0], ["In", "2c", 0.25, 0.25, 0.738]], "relaxed_in": "r²SCAN", "starting_structure": "a calculated one from the Alexandria database"}, "values": {"is_altermagnet": false, "largest_spin_moment_within_a_sphere_μB": 0.4}, "ground_state": {"method": "r²SCAN", "program": "dft", "energy_above_hull_meV_per_atom": 72, "magnetic_order": "antiferromagnetic"}, "notes_on_the_results": {"notes": ["In the calculated order, spins are parallel out to 6.92 Å, and opposed in all of the Hf–Hf pairs at 8.24 Å and in none at 8.75 Å. The real crystal's pattern can be another.", "It isn't an altermagnet, since a translation takes one spin's atoms to the other's, which makes the two spins' bands the same at every k-point. None of the orders that were searched is one.", "The remaining notes are on the crystal's structure and ground state.", "DFT often gives a metal weak moments that the real one lacks, so this one's may not be real."]}}